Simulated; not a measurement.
{"fragment": "CH3C(CH3)OH", "formula": "C3H7O", "face": "Ni(111)", "about": "Part of a network of reactions for the thermal atomic layer deposition of Ni on itself. The slab was cut from the crystal at rev-vdW-DF2's lattice (a = 3.497 Å), and is 6.1 Å thick, with its lowest 50% of atoms held. It's a magnet in rev-vdW-DF2, with up to 0.7 μB on an atom, and the learned potentials that proposed its structures take no spin. In rev-vdW-DF2's tests of this slab with Cl, CO and an adatom, a finer k-mesh than the energies' moved an energy of adsorption by up to 0.01 eV (0.8%), a wider cell (where the site was the same) by 0.007 eV (0.4%), and more held layers by 0.01 eV (0.6%), where the percentages are of those energies' mean size. r²SCAN+rVV10 makes the clean slab a stronger magnet than rev-vdW-DF2 does (0.81 μB an atom against 0.65), and can stand apart on it: counted from CH₄ and H₂, it puts a C atom 0.48 eV higher, against at most 0.13 on the pure metals without spin.", "method": "Plane-wave PAW DFT. rev-vdW-DF2 made the structures and vibrations, from starts that learned potentials proposed, and r²SCAN+rVV10, optB88-vdW and RPBE are single points on those structures. optB88-vdW is close kin to rev-vdW-DF2, so their agreement shows little, and RPBE has no dispersion, so it binds large fragments too weakly. A star marks what is adsorbed. Each fragment is alone in its cell on a clean face, where a film that grows is crowded and rough. Energies are electronic, with no zero-point energy unless they say so. The slab is Ni64, with its lowest 32 atoms held, in a cell of 0.85 nm² by 22.5 Å, with a dipole correction. Its k-mesh is 2×2 shifted for structures and 3×3 shifted for energies, which are extrapolated from a Gaussian smearing of 0.2 eV. Each energy had a search for lower electronic states. rev-vdW-DF2's also tested for a magnet, and the other methods have spin only where it found one. Free molecules and solids were relaxed in rev-vdW-DF2 too, in cells and meshes of their own, and each method has one cutoff for them and the slab. Atoms count as bonded within 1.22 times the sum of their covalent radii plus 0.1 Å, and hollows of different stacking aren't told apart. Wavenumbers are with the slab held still, so by the reduced mass the stretch of a bond to one of its atoms is too low, by up to about half where that atom is much the lighter.", "search": "The learned potential PET-MAD relaxed 112 starts, which were made by docking it at random sites. It then tried 64 changes to the lowest. Another learned potential relaxed 144 more starts. DFT relaxed 3 of the proposed structures.", "known_errors": ["Against 9 binding energies of H, O and small molecules on Ru, Rh and Ir, derived from measurements, the mean absolute error was 0.33 eV (29% of the mean size) in rev-vdW-DF2, 0.49 (43%) in r²SCAN+rVV10, 0.33 (29%) in optB88-vdW and 0.29 (25%) in RPBE. In rev-vdW-DF2, all of them were too strong. RPBE's error is mostly that of NH₃ and two alkanes, which it binds too weakly or not at all. In rev-vdW-DF2, 7 differences between them of over 0.2 eV (0.61 on average) were 25% off, and 100% had the right sign. So rev-vdW-DF2 missed our pass mark (0.2 eV and 25%, with differences under 50% off and 85% right in sign). Trends between faces are barely tested. No measured case had a halogen, a precursor or a large ligand, or was on Mo or a compound.", "A random 75 early fragments were searched again, about three times as hard and from another seed. In rev-vdW-DF2 that found a state over 0.1 eV lower (3% of a mean formation energy) in 6 of them, by at most 0.8 eV. The larger ones among them had had about 50 to 65 starts on PET-MAD, where later ones have 112."], "formation_energy_eV": {"reaction": "3 CH4(g) + H2O(g) → CH3C(CH3)OH* + 3.5 H2(g)", "rev-vdW-DF2": 2.08, "r²SCAN+rVV10": 2.22, "optB88-vdW": 2.0, "RPBE": 3.65, "range": "1.65 eV, 66% of their mean size (0.22 eV without RPBE)", "signs": "agree"}, "in_rev-vdW-DF2": {"bonded": "C to 1 Ni; O to 1 Ni", "bonds_to_the_slab_Å": {"C5–Ni(s)": [1.98], "O10–Ni(s)": [2.08]}, "own_bonds_Å": {"C1–C5": 1.52, "C5–C6": 1.52, "C5–O10": 1.48}, "bader_charge_e": -0.12, "bader_charges_e": {"C1": 0.0, "C5": 0.26, "C6": 0.02, "O10": -1.01}, "work_function_eV": {"clean": 5.33, "with_it": 4.45}, "d_band_centre_of_the_bonded_atoms_when_clean_eV": -1.46, "moment_of_the_cell_μB": {"clean": 41.45, "with_it": 40.69}, "largest_move_of_a_slab_atom_Å": 0.2, "wavenumbers_cm-1": "70 91 102 202 216 250 260 302 380 414 521 524 712 882 905 955 1039 1061 1118 1256 1338 1351 1389 1404 1420 1425 2865 2879 2917 2952 3002 3011 3497", "structure_Å": "C1 0.00 0.00 2.91; H2 -0.22 -1.00 2.50; H3 1.09 0.13 2.89; H4 -0.35 0.04 3.96; C5 -0.67 1.11 2.11; C6 -0.45 2.47 2.75; H7 -1.05 3.26 2.26; H8 -0.76 2.43 3.81; H9 0.61 2.76 2.69; O10 -2.13 0.90 2.12; H11 -2.31 -0.06 2.25; Ni(s) -0.15 1.06 0.20; Ni(s) -2.61 1.06 0.10"}, "run_times": ["a search for a fragment's poses with the learned potential PET-MAD (75 atoms): 658 s on 16 vCPUs (Intel Xeon).", "relaxations with a learned potential, and not DFT (75 atoms): 25 s on one shared H100.", "rev-vdW-DF2 relaxation of a slab, 4 runs (64 to 75 atoms): 78 to 534 s each on 16 vCPUs (AMD EPYC, Intel Xeon).", "rev-vdW-DF2 single point on a slab, with a search for lower electronic states, 3 runs (64 to 75 atoms): 133 to 168 s each on 16 vCPUs (AMD EPYC, Intel Xeon).", "r²SCAN+rVV10 single point on a slab, with a search for lower electronic states, 2 runs (64 to 75 atoms): 550 to 1,434 s each on 16 vCPUs (Intel Xeon).", "optB88-vdW single point on a slab, with a search for lower electronic states, 2 runs (64 to 75 atoms): 158 to 235 s each on 16 vCPUs (AMD EPYC, Intel Xeon).", "RPBE single point on a slab, with a search for lower electronic states, 2 runs (64 to 75 atoms): 114 to 316 s each on 16 vCPUs (AMD EPYC, Intel Xeon).", "rev-vdW-DF2 force constants of an adsorbate by finite differences in the DFT code, 2 runs (75 atoms): 1,070 to 1,980 s each on 16 vCPUs (AMD EPYC, Intel Xeon)."]}